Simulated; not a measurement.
{"formula": "CeMgNi4", "space_group": "F-43m", "property": "vacancy", "of": {"defect": "Ni vacancy", "charge": 0}, "method": {"name": "r²SCAN supercell, relaxed in a fixed cell", "program": "dft", "known_error": "In 25 pure metals the vacancy's energy was 0.3 eV from the measured one on average and up to 1.1 eV off; no alloy or metallic compound was checked, and of magnetic compounds only two oxides, whose O vacancies were 0.3 and 0.9 eV too high."}, "notes": ["It is in a supercell of 48 atoms that repeats every 9.8 Å.", "Without a U, a semilocal functional misjudges the 4f shell of Ce. So a vacancy that changes the number of 4f electrons may be 1 eV or more off, and in an oxide one that adds to them is probably too cheap.", "In the compound the chemical potential of Ni is at most its element's, and wherever it is lower, the vacancy costs less by as much.", "The remaining notes are on the crystal's structure and ground state.", "r²SCAN leaves the 4f electron of trivalent Ce at the Fermi level, which can make an insulator a metal. A partly filled 4f shell has several states in r²SCAN, and a calculation can end in one that is up to 0.1 eV per atom above the lowest."], "values": {"formation_energy_with_its_atom_put_in_its_element_eV": 1.81, "the_same_with_no_atom_moved_eV": 1.89, "element_as": "ferromagnetic fcc Ni (space group Fm-3m)", "change_of_net_moment_muB": 0.0}, "structure": {"cell": {"a": 6.962}, "sites": [["Ce", "4a", 0, 0, 0], ["Mg", "4c", 0.25, 0.25, 0.25], ["Ni", "16e", 0.6236, 0.6236, 0.6236]], "relaxed_in": "r²SCAN", "starting_structure": "a calculated one from the Materials Project"}, "ground_state": {"method": "r²SCAN", "program": "dft", "energy_above_hull_meV_per_atom": 0, "magnetic_order": "none"}, "notes_on_the_results": {"notes": ["Relaxing moves the nearest atoms: 6 Ni by 0.01 Å outwards on average; 3 Mg by 0.07 Å outwards; 3 Ce by 0.09 Å inwards.", "A learned potential (PET-OMat) gave DFT its first guess, and found no other low minimum by pushing the atoms around this vacancy."]}, "run_times": {"this_property": ["The learned potential PET-OMat, relaxations of a supercell with a vacancy (47 atoms, 1 defect position): 32 s on 16 vCPUs (AMD EPYC).", "r²SCAN relaxation in a fixed cell, 2 runs (3×3×3 k-mesh, 4 steps): 18 s (47 atoms) and 18 s (48 atoms) on 16 vCPUs (AMD EPYC).", "r²SCAN single point, 3 runs (47 atoms): from 38 s (3×3×3 k-mesh, spin-polarised) to 49 s (6×6×6 k-mesh) on 16 vCPUs (AMD EPYC), summing to 2.2 min.", "r²SCAN single point, 3 runs: from 2 s (6 atoms, 6×6×6 k-mesh) to 28 s (47 atoms, 3×3×3 k-mesh) on 4 vCPUs (AMD EPYC), summing to 36 s.", "Together these used 55 vCPU-minutes.", "Its runs, timed or not, include those on the perfect crystal, but not any shared ones behind its element's energy."]}}